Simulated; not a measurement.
{"property": "capture of carriers at a defect's level", "host": "monoclinic HfO₂", "formula": "HfO2", "space_group": "P2_1/c", "defect": "Ba on a site of Hf next to an interstitial Li", "symbol": "Ba_Hf–Li_i", "level": "(+1/0)", "series": ["Capture at the levels of Ba_Hf–Li_i in monoclinic HfO₂", "Capture at the (+1/0) level of Ba_Hf in monoclinic HfO₂, alone and with a neighbouring defect", "Capture at the (+1/0) level of Li_i in monoclinic HfO₂, alone and with a neighbouring defect"], "method": "Every value is calculated by DFT, and not measured, in our plane-wave PAW DFT code. Each is under its method's name: the screened hybrid HSE06; DD-r²SCAN, which is r²SCAN with a share of 1/ε∞ = 0.22 of unscreened exact exchange; the middle-range hybrid HISS; or plain r²SCAN, whose gap is too narrow. The cell has 144 sites, on r²SCAN's lattice, with one mean-value k-point and smooth cutoffs centred on 510 eV (HSE06 and HISS) and 540 eV (DD-r²SCAN and r²SCAN). Each charge's start came from a search of many sites, shapes and spins in r²SCAN and HSE06, on an earlier build. HSE06 relaxed those starts. To find two states that a downhill path joins, one charge's structure is then given the other charge and relaxed. Each method relaxed both states at those spins, and followed each along the line through the minima, with closed shells kept unpolarised. Lower electronic states were searched for at both minima's structures, and not at the other points. The points take a looser SCF tolerance than the default, which moved a test's energy by under 0.2 meV. Where the carrier leaves its orbital on the defect, the difference of the two curves is extended as a straight line. Levels have Kumagai and Oba's correction (Phys. Rev. B 89, 195205), and count from that method's own band edges. The ions beyond the cell are added, as a second vibration that a point charge displaces, to the relaxation energies, Huang–Rhys factors, light, barriers and cross-sections. Cross-sections follow Alkauskas, Yan and Van de Walle (Phys. Rev. B 90, 075202), on each method's anharmonic curves. All take HSE06's electron–phonon coupling with the bands within 26 meV of the edge, uncorrected for the cell's charge, and a point charge's Sommerfeld factor at HSE06's harmonic mean mass. That analysis is by our own code. There is no spin–orbit coupling, dispersion term, vibrational entropy or narrowing of the gap by vibrations.", "lab_check": {"result": "This kind missed most of the marks that were set before it was compared with measurements. Only its levels passed. The figures are HSE06's, mostly for Si, Ge and GaN, and no gate oxide or silicon nitride was checked.", "levels": "Passed in HSE06 and DD-r²SCAN, and missed in the other two. 55 of 57 were found, and missed by 0.13 eV on average (10% of the gap), and by up to 0.67. DD-r²SCAN's missed by 0.13, HISS's by 0.18 and r²SCAN's by 0.28. Differences within a host missed by 0.14 eV, which is 90% of their mean size, though those over 0.2 eV had the right sign in 93% of pairs. The only three in oxides (Ga₂O₃ and ZnO) were all about 0.4 eV too shallow (34 to 71% of their depth). HSE06's gaps of GaN and AlN are 8% too narrow, and the other hybrids' 5 to 16% too wide. Oxides' gaps may be further off.", "relaxation_energies": "Missed. 20 were too large by 0.17 eV on average (53% of the measured mean), as an offset and not a factor, and the other hybrids' were larger still. In GaN about 0.07 eV of that comes from how the measured ones are defined. Changes within a host were good to 28%, and those over 0.1 eV had the right sign in 96% of pairs. Ten phonon energies were 37% too low, largely as they leave out the ions beyond the cell.", "light": "Missed. All 16 energies were too low, by 0.45 eV on average (17%; DD-r²SCAN's missed by 12% and HISS's by 11%) and by up to 1.3 in ZnO, though changes over 0.2 eV within a host all had the right sign. Ten widths in GaN were within 11% on average, but their order was unreliable.", "cross_sections": "Missed badly. 30 of 44 got a value. The 16 that release under three times their relaxation energy were off by a median factor of 10, and by up to 10⁵. The other 14 were off by a median factor of about 6,000, and by up to 10¹⁰ or more, nearly all too low, as were all 7 at attractive centres.", "barriers": "Missed. The cross-sections' own had a value for only 11, which missed by 0.02 eV on average, or as much as their size. Of the 16 classical barriers on the curves, 8 were under 0.1 eV, and the rest were 0.12 to 2.3 eV. So a high barrier or a small cross-section here doesn't show that the real capture is slow."}, "known_error": "A random sample, of 69 levels of 25 defects, was repeated in HSE06 in a cell about twice as large, at one k-point. In gaps over 2 eV the levels moved by 0.3% of the gap on average, the relaxation energies by 1.5% of their mean and the barriers by 5% of theirs. In narrower gaps those were 1.3%, 7% and 27%, the last mostly in a few cases. Cross-sections typically moved under twofold, but at worst by over 10⁵ (in Ge). By the later, fuller set of those repeats, about one in nine distances between the minima, and one in seven Huang–Rhys factors, moved by 10% or more. Searching 26 crossings in all coordinates changed their barriers by about 20% of their mean, and lowered 5 by over 0.1 eV. In a small cell, VASP's HSE06 repeated 172 sums of the two relaxation energies to 0.3% of their mean in the wider gaps, and to 0.5% in the narrower. In one more it ended in another electronic state, and was 55% higher. A barrier that rests on an extended curve is rough. Searching 61 defects again, with three times the random moves, found a lower state at 7 of their 183 stable charges (4%).", "definitions": "Q is the mass-weighted distance along the straight line from the higher charge's minimum (x = 0) to the lower's (x = 1). A charge's relaxation energy is its energy at the other's structure above its own minimum. Its phonon energy is from the cell's curvature along Q about that minimum, and its Huang–Rhys factor counts the phonons in its relaxation. A barrier on the curves is the least classical energy at which the two states meet, with the carrier at its band's edge. Tunnelling or a crossing off the line can make a real activation energy far lower, and a repulsive centre's field adds to it. Marcus's is (released − λ)²/4λ, for the mean relaxation energy λ, where the two are within twofold. A capture is inverted if it releases more than the final charge's relaxation energy. Light's energies are vertical ones, between the level and that band's edge. They're given where they lie in the gap and both charges keep the carrier on the defect, and don't show that it glows. A width is at half height, for a Gaussian. It takes one vibration along the line for all those in the cell, and so is narrower than they would give wherever soft and stiff ones both take part. A cross-section is for direct capture by many phonons alone, into one final structure, and is the coefficient over √(3kT/m), with the density-of-states mass. It leaves out capture through excited or hydrogen-like states, other vibrations, Auger capture and light, so a real one can be far larger. The carrier is taken to be in its band, though many oxides trap holes by themselves. A host's atom between the sites, with an empty site beside it, has sometimes just swung aside by about 1 Å, with its bonds whole. A small v is a vacancy.", "notes_with_values_in_HSE06_unless_they_name_another_method": ["In this host HSE06 traps a hole with no defect, about 0.11 eV from its band's edge. So a defect binds one only by as much as its level is deeper than that.", "Some of these results are doubtful; see the notes after them."], "band_gap_eV": {"HSE06": 5.72, "DD-r²SCAN": 6.58, "HISS": 6.58, "r²SCAN": 4.59}, "level_above_valence_band_eV": {"HSE06": 1.42, "DD-r²SCAN": 1.71, "HISS": 1.98, "r²SCAN": 0.49}, "distance_between_the_minima_u½Å": {"HSE06": 3.96, "DD-r²SCAN": 3.91, "HISS": 3.91, "r²SCAN": 4.08}, "longest_move_of_an_atom_Å": {"HSE06": 0.39, "DD-r²SCAN": 0.37, "HISS": 0.37, "r²SCAN": 0.38}, "part_of_each_relaxation_energy_from_ions_beyond_the_cell_eV": 0.28, "states": [{"charge": 1, "net_spin_μB": 0, "structure_in_HSE06": "One O lies between the sites, with 1 O at 1.45 Å, 1 Li at 2.05 Å, 2 Hf at 2.10 to 2.17 Å and 1 Ba at 2.73 Å. One Li lies between the sites, with 4 O at 1.82 to 2.05 Å and 3 Hf at 2.68 to 2.72 Å. One Ba lies 0.57 Å from a 7-fold site of Hf, with 9 O at 2.34 to 3.31 Å. A 3-fold site of O is empty, 1.21 Å from the O, 2.46 Å from the Li and 1.53 Å from the Ba.", "relaxation_energy_eV": {"HSE06": 2.22, "DD-r²SCAN": 2.37, "HISS": 2.87, "r²SCAN": 1.26}, "phonon_energy_meV": {"HSE06": 58, "DD-r²SCAN": 60, "HISS": 65, "r²SCAN": 50}, "Huang_Rhys_factor": {"HSE06": 37.0, "DD-r²SCAN": 38.0, "HISS": 43.0, "r²SCAN": 23.0}}, {"charge": 0, "net_spin_μB": 1, "structure_in_HSE06": "One Li lies between the sites, with 4 O at 1.81 to 1.97 Å and 3 Hf at 2.63 to 2.72 Å. One Ba lies 0.44 Å from a 7-fold site of Hf, with 8 O at 2.35 to 3.22 Å. Those two atoms are 3.71 Å apart.", "relaxation_energy_eV": {"HSE06": 4.03, "DD-r²SCAN": 4.18, "HISS": 4.44, "r²SCAN": 3.69}, "phonon_energy_meV": {"HSE06": 35, "DD-r²SCAN": 35, "HISS": 36, "r²SCAN": 31}, "Huang_Rhys_factor": {"HSE06": 110.0, "DD-r²SCAN": 110.0, "HISS": 120.0, "r²SCAN": 110.0}}], "electron_capture": {"reaction": "Ba_Hf–Li_i(+1) + e⁻ → Ba_Hf–Li_i(0)", "centre": "attractive", "energy_released_eV": {"HSE06": 4.3, "DD-r²SCAN": 4.87, "HISS": 4.59, "r²SCAN": 4.09}, "barrier_rests_on_an_extended_curve_in": "HSE06, DD-r²SCAN and r²SCAN", "barrier_on_the_curves_eV": {"HSE06": 0.01, "DD-r²SCAN": 0.04, "HISS": 0.0, "r²SCAN": 0.01}, "Marcus's_barrier_eV": {"HSE06": 0.11, "DD-r²SCAN": 0.2, "HISS": 0.06}, "emitted_light_eV": {"HSE06": 0.27, "DD-r²SCAN": 0.7, "HISS": 0.15, "r²SCAN": 0.41}, "no_cross_section": "No usable electron–phonon coupling was obtained."}, "hole_capture": {"reaction": "Ba_Hf–Li_i(0) + h⁺ → Ba_Hf–Li_i(+1)", "centre": "neutral", "energy_released_eV": {"HSE06": 1.42, "DD-r²SCAN": 1.71, "HISS": 1.98, "r²SCAN": 0.49}, "Marcus's_barrier_eV": {"HSE06": 0.23, "DD-r²SCAN": 0.19, "HISS": 0.19}, "absorbed_light_that_frees_the_carrier_eV": {"HSE06": 5.45, "DD-r²SCAN": 5.88, "HISS": 6.43, "r²SCAN": 4.18}, "doubts_on_the_cross_section": "The coupling along the line is very weak, as it is where symmetry forbids it, so other vibrations, or a band just past the edge, may carry the capture.", "direct_multiphonon_cross_section_at_300_K_cm²": {"HSE06": 2.3e-19, "DD-r²SCAN": 3.2e-18, "HISS": 1e-18, "r²SCAN": 4.2e-22}, "its_range_among_the_hybrids_in_decades": 1.1, "in_HSE06": {"coupling_eV_per_u½Å": 0.0022, "coupling_taken_at": "Ba_Hf–Li_i(+1)", "Sommerfeld_factor_at_300_K": 1.0, "coefficient_at_300_K_cm³_per_s": 1.5e-12, "cross_section_cm²": {"150 K": 1.4e-20, "450 K": 9.8e-19}, "its_activation_energy_near_300_K_eV": 0.11}}, "agreement_between_methods": {"the_level_lies": {"in the gap's lower half": "HSE06, DD-r²SCAN, HISS and r²SCAN"}, "the_lower_barrier_on_the_curves_is": {"the electron's": "HSE06, DD-r²SCAN, HISS and r²SCAN"}, "the_electron's_capture_is": {"inverted": "HSE06, DD-r²SCAN, HISS and r²SCAN"}, "the_hole's_capture_is": {"not inverted": "HSE06, DD-r²SCAN, HISS and r²SCAN"}, "range_of_λ_among_the_hybrids_as_percent_of_its_mean": 16}, "atoms_in_HSE06": {"orbital_that_takes_the_carrier": "By Löwdin's projections at x = 0.5 and one k-point, which can make like atoms differ, it has 46% on O2 (mostly p) and 39% on O1 (mostly p), and 1% on the half of the atoms that is furthest from the defect.", "bonds_and_near_distances_that_change_most_Å_from_+1_to_0": ["O2–O1 1.445 → 2.065", "Hf3–O1 2.906 → 3.151", "O1–Ba1 2.729 → 2.502", "O9–Ba1 3.308 → 3.524", "Hf4–O2 2.258 → 2.126", "O3–Ba1 3.470 → 3.591"], "columns": "atom | place at x = 0, in Å from the defect's middle | move to x = 1, in Å | moments at x = 0 and 1, in μB | Bader charges likewise", "nearest_atoms": ["Ba1 | -1.28 1.18 -0.73 | -0.11 0.06 -0.01 | 0.00 0.02 | 1.58 1.57", "O1 | 1.05 0.02 0.08 | -0.38 0.03 -0.08 | 0.00 0.34 | -0.81 -1.19", "Li1 | 0.24 -1.62 1.00 | 0.01 0.06 0.04 | 0.00 0.00 | 0.87 0.87", "O2 | 2.37 0.08 0.67 | 0.22 0.02 0.11 | 0.00 0.56 | -0.73 -1.01", "O3 | -0.46 -0.47 2.21 | -0.02 0.00 0.07 | 0.00 0.00 | -1.42 -1.41", "O4 | -0.95 -2.98 1.27 | 0.01 0.03 -0.03 | 0.00 0.00 | -1.42 -1.42", "O5 | 1.83 -2.49 0.30 | -0.01 0.00 0.02 | 0.00 0.00 | -1.45 -1.46", "Hf1 | 1.25 -1.39 -1.47 | -0.01 0.10 0.09 | 0.00 0.00 | 2.70 2.72", "Hf2 | 0.74 1.24 1.84 | 0.05 -0.08 -0.08 | 0.00 0.00 | 2.71 2.73", "O6 | -0.56 3.32 -1.34 | 0.00 0.03 -0.01 | 0.00 0.00 | -1.33 -1.33", "O7 | -2.57 -0.16 -2.23 | -0.01 -0.02 -0.02 | 0.00 0.00 | -1.38 -1.38", "O8 | 1.35 -2.61 2.90 | 0.01 0.01 0.01 | 0.00 0.00 | -1.42 -1.43", "O9 | -0.63 -2.02 -1.24 | 0.03 -0.11 -0.11 | 0.00 0.01 | -1.39 -1.38", "O10 | -0.95 2.13 1.61 | 0.05 0.01 -0.03 | 0.00 0.00 | -1.33 -1.34", "Hf3 | 3.40 1.57 -0.66 | -0.02 -0.03 0.03 | 0.00 0.00 | 2.77 2.77", "Hf4 | 3.02 -1.59 2.04 | 0.01 0.03 -0.01 | 0.00 0.01 | 2.75 2.75"]}, "curves_in_HSE06": {"columns": "x | Q in u½Å | the cell's energy in eV above its own minimum, of Ba_Hf–Li_i(+1) | of Ba_Hf–Li_i(0). Brackets mark a point that the curve leaves out, as one charge's electrons are changing their state there or before it, and a dash one that wasn't obtained.", "points": ["-0.50 | -1.97 | 2.661 | –", "-0.39 | -1.55 | 1.448 | –", "-0.28 | -1.10 | 0.630 | –", "-0.19 | -0.74 | 0.255 | (4.476)", "0.00 | 0.00 | 0.000 | 3.747", "0.25 | 0.99 | 0.289 | 1.910", "0.50 | 1.98 | 0.890 | 0.729", "0.75 | 2.97 | 1.500 | 0.158", "1.00 | 3.96 | 1.938 | 0.000", "1.23 | 4.86 | (2.198) | 0.103", "1.56 | 6.19 | (2.533) | 0.548", "1.94 | 7.69 | (3.074) | 1.358", "2.37 | 9.36 | – | 2.484"]}, "host_crystal": {"primitive_cell_Å": ["5.1136 0.0000 -0.0068", "0.0000 5.1816 0.0000", "-0.8647 0.0000 5.2237"], "supercell_matrix": [[-1, 2, -1], [1, 2, 1], [2, -1, -1]], "nearest_image_Å": 12.4, "means_over_directions_in_r²SCAN": {"optical_permittivity": 4.55, "static_permittivity": 17.6, "mean_longitudinal_optical_phonon_meV": 83}, "masses_of_one_band_and_valley_in_HSE06": {"electron": {"density_of_states": 1.6, "harmonic_mean": 1.3}, "hole": {"density_of_states": 3.1, "harmonic_mean": 2.7}}}, "notes_on_the_results": {"notes_with_values_in_HSE06_unless_they_name_another_method": ["This Ba_Hf–Li_i(+1) lies 0.03 eV above the lowest that was found at that charge. The level between the two charges' lowest states is at 1.45 eV from the valence band's edge.", "At the other charge's structure Ba_Hf–Li_i(+1) has a lower electronic state than the one whose values are given: by 0.61 eV in HSE06 (net spin 2 μB), 0.75 eV in DD-r²SCAN (net spin 2 μB), 0.81 eV in HISS (net spin 0 μB) and 0.42 eV in r²SCAN (net spin 2 μB).", "Ba_Hf–Li_i(0) is never the lowest charge (a negative U), by at least 0.04 eV: +1 and -1 are equal at 1.41 eV from the valence band's edge.", "When the lowest Ba_Hf–Li_i(+1) was given an electron, it relaxed to a state 0.15 eV above the lowest Ba_Hf–Li_i(0).", "In r²SCAN the relaxation energy of Ba_Hf–Li_i(+1) is from a calculated point that the curves leave out, where the carrier has partly spread. The extended curve passes above it, at 1.47 eV, since the spreading lowers that point and the extension can overshoot."]}, "run_times": ["HSE06 relaxation and search for lower electronic states in our DFT code, 4 runs (145 atoms): 30 to 47 s each on one H100.", "HSE06 in our DFT code: both charges' relaxations, the points of both curves, and the searches for lower electronic states (145 atoms): 244 s on one H100.", "HSE06 relaxation of the perfect supercell, and band edges in the primitive cell, in our DFT code (144 atoms): 19 s on one H200.", "HSE06 electron–phonon couplings with the band edges in our DFT code (145 atoms): 75 s on one H100.", "DD-r²SCAN in our DFT code: both charges' relaxations, the points of both curves, and the searches for lower electronic states (145 atoms): 314 s on one H100.", "DD-r²SCAN relaxation of the perfect supercell, and band edges in the primitive cell, in our DFT code (144 atoms): 17 s on one H200.", "HISS in our DFT code: both charges' relaxations, the points of both curves, and the searches for lower electronic states (145 atoms): 360 s on one H100.", "HISS relaxation of the perfect supercell, and band edges in the primitive cell, in our DFT code (144 atoms): 49 s on one H200.", "r²SCAN in our DFT code: both charges' relaxations, the points of both curves, and the searches for lower electronic states (145 atoms): 1,609 s on 32 vCPUs (AMD EPYC 9755).", "r²SCAN relaxation of the perfect supercell, and band edges in the primitive cell, in our DFT code (144 atoms): 20 s on 32 vCPUs (AMD EPYC)."]}